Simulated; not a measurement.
{"formula": "Mo0.5W0.5O3", "space_group": "P2_1/c", "property": "random alloy", "of": {"alloy": "Mo1-xWxO3", "x": 0.5}, "method": {"name": "r²SCAN on a special quasirandom cell of 128 atoms, at 0 K and without the entropy of mixing; the gap is HSE06's without spin–orbit coupling, self-consistent on one k-point, plus what a dense mesh adds in the end members, and with degenerate band edges averaged", "program": "The DFT code, and icet 4.0 for the arrangement", "known_error": "In our tests on 25 oxides of early transition metals to which it gave 2 to 4 eV, HSE06 missed the measured gap, mostly an edge of absorption, by 0.4 eV on average, and was usually too wide; in 15 alloys, mostly of tetrahedral semiconductors, its bowing was 0.2 eV off on average."}, "notes": ["Mo is spread evenly over 2 kinds of site, though real atoms may prefer one.", "The formation energy is relative to bcc W, bcc Mo and O₂ molecules."], "values": {"band_gap_eV": 2.8, "band_gap_with_spin_orbit_eV": 2.76, "gap_type": "direct", "valence_top_at": "Γ", "conduction_bottom_at": "Γ", "bowing_at_this_x_eV": 0.3, "end_members_gaps_in_this_structure_eV": {"MoO3": 2.83, "WO3": 2.93}, "mixing_energy_meV_per_atom": 3.8, "interaction_parameter_eV_per_shared_site": 0.062, "formation_energy_eV_per_atom": -2.187, "density_g_per_cm3": 5.83, "volume_Å3_per_atom": 13.37, "volume_above_vegards_law_percent": -0.3}, "structure": {"cell": {"a": 7.296, "b": 7.558, "c": 10.567, "beta": 132.74}, "sites": [[{"Mo": 0.5, "W": 0.5}, "4e", 0.0402, 0.0346, 0.2842], [{"Mo": 0.5, "W": 0.5}, "4e", 0.4677, 0.528, 0.7123], ["O", "4e", 0.0224, 0.2403, 0.7319], ["O", "4e", 0.2095, 0.0142, 0.9961], ["O", "4e", 0.2179, 0.0429, 0.5049], ["O", "4e", 0.2828, 0.5345, 0.2833], ["O", "4e", 0.2858, 0.5344, 0.7862], ["O", "4e", 0.4961, 0.7402, 0.2141]], "relaxed_in": "r²SCAN", "starting_structure": "one between the relaxed MoO3 and WO3, both begun in the structure of MoO3, which is a calculated one from the Materials Project"}, "ground_state": {"method": "r²SCAN", "program": "dft", "energy_above_hull_meV_per_atom": 4}, "notes_on_the_results": {"notes": ["The gap with spin–orbit coupling is HSE06's, less the 0.04 eV that the coupling takes from r²SCAN's gap in this cell.", "The structure is the supercell's average, in MoO3's symmetry, and the atoms lie up to 0.06 Å from its sites. A learned potential took the relaxation's first steps, and DFT finished it.", "The MoO₃ on the hull lies 28 meV per atom below a measured form, which is in space group Pnma (COD 9014987).", "Another structure of this formula, one from our own calculations in space group Pmn2_1, lies 1 meV per atom below the crystal, which counts as a tie, and has nearly the same volume."]}, "run_times": {"this_property": ["The learned potential PET-MAD, first guess at the structure, which DFT may not use, 2 runs (32 atoms): 16 to 29 s each on 4 vCPUs.", "r²SCAN single point, 5 runs (32 atoms): from 6 s (24 k-points, spin-polarised) to 13 s (3×3×3 k-mesh, spin-polarised) on 16 vCPUs (AMD EPYC), summing to 46 s.", "r²SCAN single point, 3 runs (32 atoms): from 21 s (32 k-points) to 59 s (96 k-points) on 4 vCPUs, summing to 1.7 min.", "r²SCAN relaxation (32 atoms, 3×3×3 k-mesh, 11 steps): 51 s on 4 vCPUs (Intel Xeon Platinum 8488C).", "r²SCAN relaxation, 4 runs: from 6 s (32 atoms, 3×3×3 k-mesh, 3 steps) to 3.2 min (128 atoms, 2×2×2 k-mesh, 11 steps) on 16 vCPUs (AMD EPYC), summing to 3.8 min.", "r²SCAN single point with band energies, 4 runs: from 8 s (32 atoms, 3×3×3 k-mesh, bands at 5 k-points) to 21 s (128 atoms, 1 k-point, bands at 1 k-point) on 16 vCPUs (AMD EPYC), summing to 55 s.", "r²SCAN single point with band energies, 3 runs (32 atoms): from 10 s (4 k-points, bands at 1 k-point) to 16 s (24 k-points, bands at 5 k-points) on 4 vCPUs (AMD EPYC), summing to 38 s.", "The learned potential PET-MAD, relaxations of the shaken end members, with the choice of their supercell (128 atoms): 72 s on 4 vCPUs (AMD EPYC).", "HSE06 single point with band energies, 4 runs (32 atoms, bands at 1 k-point): from 33 s (3×3×3 k-mesh) to 1.8 min (4 k-points) on 16 vCPUs, summing to 3.9 min.", "icet and the learned potential PET-MAD, search for a special quasirandom structure, and its relaxation to start DFT from (128 atoms): 1.8 min on 4 vCPUs (AMD EPYC).", "r²SCAN+SOC single point with band energies, 3 runs (bands at 1 k-point): from 9 s (32 atoms, 4 k-points) to 79 s (128 atoms, 1 k-point) on 16 vCPUs (AMD EPYC), summing to 98 s.", "HSE06 single point with unfolded bands (128 atoms, 1 k-point, bands at 1 k-point): 17 min on 16 vCPUs (AMD EPYC).", "Together these used 7.9 vCPU-hours.", "Its runs, timed or not, include those on its pure end members."]}}